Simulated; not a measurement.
{"formula": "Y2Sc4Ga3C3", "space_group": "C2/c", "property": "magnetic ground state among collinear orders", "method": {"name": "r²SCAN", "program": "dft", "known_error": "On metals with no moment on V to Ni or in an f shell in our tests, it told rightly whether a magnet has a net moment or is an antiferromagnet in 4 of 7, gave moments to 7 of 18 that have no magnetic order, and made weak magnets' moments several times too large. Its competing phases and elements may have used any of our builds. Put on one zero, their energies agreed within 0.13 meV per atom in nine of ten, but about one magnetic run in fifty ended in another state."}, "notes": ["The moments are spins alone, and a site's is that within a sphere whose radius is about 0.4 of its atom's shortest bond.", "A label such as Sc1 counts that element's sites, in the structure's order."], "caution": "Some of these results are doubtful; see the notes after them.", "structure": {"cell": {"a": 10.118, "b": 5.837, "c": 14.959, "beta": 103.16}, "sites": [["Y", "8f", 0.0468, 0.0822, 0.8947], ["Sc", "8f", 0.1101, 0.4128, 0.0796], ["Sc", "8f", 0.2255, 0.4179, 0.4204], ["Ga", "4e", 0, 0.4295, 0.25], ["Ga", "8f", 0.2389, 0.1546, 0.25], ["C", "4c", 0.25, 0.25, 0], ["C", "8f", 0.0844, 0.2535, 0.4999]], "relaxed_in": "r²SCAN", "starting_structure": "a calculated one from the Open Quantum Materials Database"}, "values": {"magnetic_order": "ferromagnetic", "kind_of_order_is_decided_in_this_method": false, "net_moment_μB_per_formula_unit": 1.07, "magnetisation_T": 0.058, "site_moments_μB": {"Sc1": 0.05, "Sc2": 0.05, "Ga1": 0.07, "Ga2": 0.05}, "spin_polarisation_at_fermi_level_percent": -31, "list_of_orders": [{"order": "parallel spins", "energy_meV_per_magnetic_atom": 0}, {"order": "no moments", "energy_meV_per_magnetic_atom": 6.5}]}, "ground_state": {"method": "r²SCAN", "program": "dft", "energy_above_hull_meV_per_atom": 75}, "notes_on_the_results": {"notes": ["By their coarse meshes of k-points, the list's energies can be several meV off.", "The polarisation is averaged over about 0.1 eV, and is negative since it favours the minority spin.", "The magnetic order is undecided, since a rougher run with opposed spins, which are slight within the atomic spheres, ended near or below parallel spins and wasn't followed up. The values are for the lowest of the other states. DFT often gives a metal weak moments that the real one lacks, so this one's may not be real.", "No state is clearly lower than this one, of those found from nine collinear starts. The list's distances and energies, per Sc, are from rougher runs with fewer k-points, on the structure relaxed from parallel spins. With the two compared states relaxed and with the full k-points, the best other state lies 4.9 meV per Sc higher. Most of the moment lies outside the spheres of the atoms that count as magnetic, so these energies aren't couplings between those atoms' spins. One rougher run, whose opposed spins are slight within the atomic spheres, ended 1.6 meV per Sc above parallel spins, and isn't counted among the other states. So parallel spins may lead by less or not at all."]}}